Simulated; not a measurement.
{"formula": "CaU2Si2O10(OH)2·5H2O", "space_group": "P2_1", "property": "orbital make-up of the electronic states", "method": {"name": "r²SCAN, with Löwdin's projections of the states", "program": "our DFT code", "known_error": "In our tests on 61 crystals, our DFT code and VASP agreed within 0.05 eV on a centre and 1 point on a share nine times in ten, but another choice of orbitals often changes a share by 10 to 60% of itself, and typically moves a centre by 0.1 eV, or by 0.3 for an early metal's d and 0.7 for a metal's p."}, "notes": ["Our DFT code projects the states on free atoms' orbitals, made orthogonal by Löwdin's method, and our own script averages over energy, so counts and shares are approximate.", "A shell's centre is the mean energy of the middle 80% of its filled states, over all its element's atoms, and its marks are the means around their 10% and 90% points. Its count includes its share of the bonds, so a formally empty shell has one too.", "What a shell has below the lowest energy that is counted, as in the 2s bands of N, O and F, is left out, so its count can be short.", "Energies are from the valence-band top, and states are counted down to −12 eV. A shell may have gaps between its marks, so its centre is a mean and needn't be a level. Weight in a distant band can pull a mark far out, and the centre too.", "In reality the 5f states of U are much changed by spin–orbit coupling and by correlation, which are left out, so their figures are only a rough guide.", "The shares of the highest filled and the lowest empty state are means over any states that are degenerate with them. Those within 0.3 eV can differ, since a flatter band nearby can outweigh that state.", "The rest of the states lies in shells that aren't named, such as most elements' outer s, or in no orbital, as between the atoms. Most metals' empty p shells aren't projected on, so their neighbours' counts and shares take in part of that weight.", "The empty d shell of Ca is projected on for the shares, and not for the counts.", "The d shells of Ca and U are wide enough to take in part of the neighbours' states, so their weight in the filled states can be too high.", "The remaining notes are on the crystal's structure and ground state.", "Where empty 5f levels set the gap, that in r²SCAN can be far narrower than a hybrid functional's, and we haven't tested it against measurement.", "With spin–orbit coupling a gap in r²SCAN is usually too narrow, so it needn't be nearer the real one than the gap without."], "caution": "The crystal's structure or ground state is in some doubt; see the notes after the results.", "structure": {"cell": {"a": 6.676, "b": 7.012, "c": 15.833, "beta": 97.88}, "sites": [["Ca", "2a", 0.2319, 0.0024, 0.2322], ["U", "2a", 0.3637, 0.1107, 0.9937], ["U", "2a", 0.3655, 0.0444, 0.4952], ["H", "2a", 0.03, 0.674, 0.3404], ["H", "2a", 0.0322, 0.4772, 0.6279], ["H", "2a", 0.0761, 0.6656, 0.1218], ["H", "2a", 0.1485, 0.6739, 0.8231], ["H", "2a", 0.1843, 0.4194, 0.7095], ["H", "2a", 0.1765, 0.8889, 0.71], ["H", "2a", 0.2147, 0.5722, 0.1972], ["H", "2a", 0.2647, 0.4039, 0.3061], ["H", "2a", 0.2837, 0.9401, 0.7999], ["H", "2a", 0.4198, 0.2628, 0.7932], ["H", "2a", 0.4332, 0.2432, 0.6959], ["H", "2a", 0.4583, 0.3511, 0.2652], ["Si", "2a", 0.1578, 0.5459, 0.4674], ["Si", "2a", 0.1582, 0.6098, 0.9628], ["O", "2a", 0.026, 0.0374, 0.477], ["O", "2a", 0.0276, 0.1134, 0.9826], ["O", "2a", 0.0407, 0.4279, 0.6869], ["O", "2a", 0.0672, 0.6035, 0.8603], ["O", "2a", 0.0769, 0.5502, 0.3639], ["O", "2a", 0.1516, 0.6928, 0.1782], ["O", "2a", 0.2642, 0.8363, 0.7583], ["O", "2a", 0.3105, 0.3464, 0.256], ["O", "2a", 0.3124, 0.3662, 0.482], ["O", "2a", 0.3147, 0.4351, 0.9901], ["O", "2a", 0.3146, 0.7197, 0.4956], ["O", "2a", 0.3147, 0.7879, 0.9805], ["O", "2a", 0.357, 0.026, 0.3799], ["O", "2a", 0.357, 0.1209, 0.8777], ["O", "2a", 0.375, 0.0936, 0.1091], ["O", "2a", 0.3807, 0.0656, 0.6103], ["O", "2a", 0.4424, 0.3356, 0.7426]], "relaxed_in": "r²SCAN", "starting_structure": "a calculated one from the Materials Project"}, "values": {"filled_shells": {"U 6d": {"electrons_per_atom": 1.7, "centre_eV": -3.26, "lower_mark_eV": -4.9, "upper_mark_eV": -2.0}, "U 5f": {"electrons_per_atom": 2.5, "centre_eV": -1.79, "lower_mark_eV": -3.4, "upper_mark_eV": -0.5}, "H 1s": {"electrons_per_atom": 0.3, "centre_eV": -6.77, "lower_mark_eV": -7.5, "upper_mark_eV": -4.0}, "Si 3p": {"electrons_per_atom": 0.9, "centre_eV": -4.01, "lower_mark_eV": -6.3, "upper_mark_eV": -1.9}, "O 2p": {"electrons_per_atom": 4.9, "centre_eV": -2.79, "lower_mark_eV": -6.4, "upper_mark_eV": -0.9}}, "shares_within_0.3_eV_of_the_valence_band_top_percent": {"O 2p": 78, "U 5f": 14, "the rest": 7}, "shares_within_0.3_eV_of_the_conduction_band_bottom_percent": {"U 5f": 97, "O 2p": 2, "the rest": 1}, "shares_of_the_highest_filled_state_percent": {"O 2p": 95, "the rest": 4}, "shares_of_the_lowest_empty_state_percent": {"U 5f": 99, "O 2p": 1}}, "ground_state": {"method": "r²SCAN", "program": "our DFT code", "energy_above_hull_meV_per_atom": 0, "magnetic_order": "none"}, "notes_on_the_results": {"notes": ["The remaining notes are on the crystal's structure and ground state.", "The ground state's band edges weren't searched for again with spin–orbit coupling, so its gap with that may be too wide."]}, "run_times": {"this_property": ["Our DFT code, r²SCAN single point with density of states, 2 runs (68 atoms, 48 k-points, 288-point k-mesh for the density of states): 7.2 to 7.5 min each on 16 vCPUs (AMD EPYC).", "Of these, the runs added for the analysis of the shells (methods run: r²SCAN) used 1.9 vCPU-hours.", "Of these, the runs added for the analysis of the band edges (methods run: r²SCAN) used 2.0 vCPU-hours.", "A calculation may also rest on runs that weren't added for it."]}}